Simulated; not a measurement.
{"material": "A free film of polar orthorhombic (Pca2₁) Hf0.5Zr0.5O2 with (011) faces, 4 layers of cations thick, at its crystal's own lattice, with 3 × (H2O taken up) on each face of the cell, with 1 × (H⁺ taken off on the polarisation's positive face and H⁺ added on its negative one) in the cell", "series": ["A free film of polar orthorhombic (Pca2₁) Hf0.5Zr0.5O2 with (011) faces, at its crystal's own lattice, with 3 × (H2O taken up) on each face of the cell, with 1 × (H⁺ taken off on the polarisation's positive face and H⁺ added on its negative one) in the cell. What changes is the thickness.", "A free film of a compound in the phase polar orthorhombic (Pca2₁) with (011) faces, 4 layers of cations thick, at its crystal's own lattice, with 3 × (H2O taken up) on each face of the cell, with 1 × (H⁺ taken off on the polarisation's positive face and H⁺ added on its negative one) in the cell. What changes is the compound."], "method": "Plane-wave PAW DFT in VASP 6.6.1, with static nuclei and a 600 eV cutoff, on a neutral periodic film of Hf4Zr4O22H12 with 14 Å of vacuum and a dipole correction. It was cut from the crystal's r²SCAN+rVV10 structure (indexed on a cell of 5.248, 5.039 and 5.061 Å at 90.0°, 90.2° and 90.0°), with a face of 5.248 × 7.142 Å at 89.9°. Hf and Zr fill alternate planes, which cross the film. Energies are on a 2×1 k-mesh that is shifted off Γ. Levels are on a 2×2 one with Γ, which can miss a band's edge, and so are HSE06's energies, as differences from r²SCAN+rVV10's. One-shot HSE06 is HSE06's energy and levels on r²SCAN+rVV10's orbitals, without self-consistency. There is no vibrational energy, substrate or electrode. The learned potential PET-MAD, with an electrostatic term of ours, relaxed 1720 arrangements of a face on 2 cuts of the crystal, with the inside held, and then 64 whole films. It also relaxed 11 starts made from the forms that like films take at another thickness or strain, in a smaller cell or in a like compound, or from its own with Hf and Zr exchanged. This film comes from such a start. With steps from PET-MAD, r²SCAN+rVV10 relaxed 7 structures, and this is the lowest that keeps the phase. The others ended +0.04, +0.06, +0.08, +0.16, +0.18 and +0.18 eV from it. No larger cell was searched, and no other phase unless this film or a like one fell into it. Every atom was free, with no symmetry. The other functionals' values are single points on that structure and on its crystal's. By our own marks, a film keeps its phase if at most a twentieth of its middle layers' bonds break, as few are new, and as vectors they lie within 0.35 Å of the crystal's on average. A bond that moves by over 1.2 Å counts as broken.", "known_errors": ["We have no measured energy for this sort of ending.", "The crystals' ionisation energies in HSE06, one-shot or self-consistent, against 9 from photoemission on oxides and GaN: 7% off on average (our mark is 10%), and 3 are too large in size; the changes between them are 71% off (mark 50%), and 24 of 27 go the right way. This missed our marks.", "A search with twice the effort, from another seed, found a lower form, by over 0.02 J/m², in 3 of 34 films with an ending or moved ions that keep their phase. The largest gain was 0.09 J/m², or 8% of their mean surface energy.", "The records give the forms so found, but a film with no such start may have missed as much.", "With hydrogen on the faces, the levels depend on which of several nearly tied arrangements is lowest. In 33 of our first 94 watered films with several forms, those within 0.1 eV of each other differed by over 0.5 eV in the vacuum's step, and by up to 1.9 eV, or 30% of an ionisation energy.", "In PBEsol, Quantum ESPRESSO's energies for each area differ from VASP's by 1.1% on average, in 82 of our bare films.", "On average over the 306 of our bare Hf0.5Zr0.5O2 films that had both, one-shot HSE06 differs from self-consistent HSE06 by 0.2% in the energy for each area, +0.05 eV (+0.6%) in the ionisation energy and +0.13 eV (+2.4%) in the gap."], "doubts": ["Some of these results are doubtful; see the notes after them."], "thickness_at_the_crystal's_density_nm": 0.71, "r²SCAN+rVV10_phase": "Of the 31 bonds that its middle has as cut, it has broken 0, and it has made 0 new. As vectors they lie 0.16 Å from the crystal's. The coordination there is 6.7. So it keeps its phase.", "energies": {"about": "The film's energy over that of its crystal and the gases, for the area of its two faces, so it's their mean. The cell takes up 6 H2O, as free molecules at 0 K.", "surface_energy_J_per_m2": {"r²SCAN+rVV10": -0.123, "r²SCAN": -0.179, "PBEsol": -0.26, "LDA": -0.521, "one-shot HSE06": -0.088, "HSE06": -0.096}, "the_compound's_usual_phase": "monoclinic (P2₁/c)", "the_film's_energy_over_that_phase's_crystal_and_the_gases_meV_per_cation": {"r²SCAN+rVV10": -33.5, "r²SCAN": -50.3, "PBEsol": -96.6, "LDA": -261.2, "one-shot HSE06": 14.4, "HSE06": 10.4}, "its_own_crystal's_part_of_that_meV_per_cation": {"r²SCAN+rVV10": 38.7, "r²SCAN": 54.6, "PBEsol": 55.2, "LDA": 43.3, "one-shot HSE06": 66.1, "HSE06": 66.5}, "coverage": "8.00 × (H2O taken up) per nm²", "energy_of_the_change_from_the_bare_film_eV": {"for": "the whole cell", "r²SCAN+rVV10": -10.046, "r²SCAN": -9.159, "PBEsol": -9.027, "LDA": -11.42, "one-shot HSE06": -8.113, "HSE06": -8.136, "methods_agree_on_the_sign": "yes"}}, "r²SCAN+rVV10_stress": {"about": "The film's stress beyond its crystal's, as the mean of its two faces. It's positive where a face would shrink, and x is along the cell's first axis.", "surface_stress_N_per_m": {"xx": -0.68, "yy": 1.43, "xy": 0.07}}, "r²SCAN+rVV10_polarisation": {"the_crystal's_bound_charge_by_formal_charges": "0.91 e on each face of the cell (39 μC/cm²), positive on the bottom", "opposite_charge_of_the_moved_ions_e": 1, "cations'_mean_shift_against_the_anions_along_x_y_and_the_normal_A": {"in_the_crystal": [0.016, 0.204, -0.203], "in_the_film's_middle": [0.022, 0.268, -0.228]}, "about_that_shift": "The film's is the crystal's, plus the mean change in each middle cation's offset from the centre of the 8 anions that are its nearest in the unstrained crystal.", "that_shift_in_the_middle_along_the_crystal's_as_percent_of_it": 122}, "levels_eV": {"the_top's_vacuum_over_the_bottom's": {"r²SCAN+rVV10": 0.71, "r²SCAN": 0.7, "PBEsol": 0.71, "LDA": 0.76, "HSE06": 0.68}, "about_the_edges": "Against the vacuum beside each face. The film's own edges are its last filled and first empty levels, wherever in the film they lie. The crystal's edges are those of the bulk, placed by the mean potential at the middle layers' cations, so they leave out surface states and confinement.", "the_film's_own_edges": {"r²SCAN+rVV10": {"top": {"ionisation_energy": 6.91, "electron_affinity": 2.1}, "bottom": {"ionisation_energy": 6.21, "electron_affinity": 1.39}, "gap": 4.82}, "one-shot HSE06": {"top": {"ionisation_energy": 7.68, "electron_affinity": 1.62}, "bottom": {"ionisation_energy": 6.97, "electron_affinity": 0.92}, "gap": 6.05}, "HSE06": {"top": {"ionisation_energy": 7.65, "electron_affinity": 1.7}, "bottom": {"ionisation_energy": 6.97, "electron_affinity": 1.02}, "gap": 5.95}}, "the_crystal's_edges": {"r²SCAN+rVV10": {"top": {"ionisation_energy": 6.88, "electron_affinity": 2.31}, "bottom": {"ionisation_energy": 6.18, "electron_affinity": 1.6}, "gap": 4.58}, "one-shot HSE06": {"top": {"ionisation_energy": 7.63, "electron_affinity": 1.84}, "bottom": {"ionisation_energy": 6.93, "electron_affinity": 1.13}, "gap": 5.79}, "HSE06": {"top": {"ionisation_energy": 7.62, "electron_affinity": 1.91}, "bottom": {"ionisation_energy": 6.94, "electron_affinity": 1.23}, "gap": 5.71}}, "change_in_the_crystal's_ionisation_energy_from_the_bare_film_as_the_faces'_mean": {"r²SCAN+rVV10": 0.02, "one-shot HSE06": 0.01, "HSE06": 0.06, "methods_agree_on_the_sign": "too close to tell"}}, "r²SCAN+rVV10_structure": {"about": "Coordinations are Hoppe's effective ones, with their weighted bond lengths. An anion's charge is Bader's, with its hydrogens'. A face's anions are those down to 1.2 Å under its outer layer of cations.", "space_group_within_0.05_A": "P1", "its_cut_leaves_two_like_faces": false, "the_crystal": {"coordination": 6.8, "bond_A": 2.139, "bader_charge_e": 2.67, "anions": ["4 O on 3 cations at 2.11 Å, -1.33 e", "4 O on 4 cations at 2.18 Å, -1.34 e"]}, "layers_of_cations_from_the_top": {"coordination": [6.3, 6.8, 6.6, 6.2], "bond_A": [2.122, 2.144, 2.147, 2.108], "bader_charge_e": [2.66, 2.67, 2.66, 2.66]}, "spacings_between_them_A": [1.685, 1.83, 1.653], "their_changes_from_the_crystal's_percent": [-6.1, 3.0, -7.9], "each_face's_anions_and_any_foreign_ones_inside": {"top": ["3 O on 3 cations at 2.10 Å, -1.31 e", "1 OH on 1 cation at 2.07 Å, -0.67 e", "2 OH on 2 cations at 2.21 Å, -0.71 e", "1 OH2 on 0 cations, +0.00 e", "1 OH2 on 1 cation at 2.28 Å, +0.01 e"], "bottom": ["1 O on 2 cations at 2.00 Å, -1.28 e", "2 O on 3 cations at 2.11 Å, -1.32 e", "2 OH on 1 cation at 2.06 Å, -0.68 e", "1 OH on 3 cations at 2.27 Å, -0.69 e", "1 OH2 on 1 cation at 2.20 Å, -0.01 e"]}, "cell_A": [[5.248, 0.0, 0.0], [0.018, 7.142, 0.0], [0.0, 0.0, 24.6]], "fractional_positions": {"H": "0.0313 0.3779 0.7149; 0.6087 0.1034 0.7036; 0.8989 0.8527 0.7028; 0.7345 0.3489 0.7027; 0.4159 0.2331 0.6752; 0.6696 0.7445 0.6416; 0.3221 0.6879 0.6319; 0.8758 0.9692 0.3508; 0.8685 0.6506 0.3332; 0.1975 0.5437 0.3298; 0.6285 0.5145 0.3160; 0.4608 0.2328 0.2851", "O": "0.5061 0.2181 0.7100; 0.8918 0.4296 0.6942; 0.8245 0.9452 0.6791; 0.1384 0.7111 0.6356; 0.2253 0.2454 0.6171; 0.6332 0.6475 0.6145; 0.7546 0.2087 0.6008; 0.3684 0.9549 0.5665; 0.2608 0.5108 0.5432; 0.8690 0.8846 0.5405; 0.7514 0.4707 0.5298; 0.1206 0.2148 0.4979; 0.6016 0.1073 0.4743; 0.2326 0.7661 0.4688; 0.7395 0.7165 0.4528; 0.3642 0.4702 0.4228; 0.8704 0.3294 0.4104; 0.2502 0.0147 0.3948; 0.7413 0.9750 0.3775; 0.1573 0.6701 0.3415; 0.6765 0.6421 0.3284; 0.4834 0.3074 0.3170", "Hf": "0.0246 0.9920 0.6079; 0.5334 0.7329 0.5291; 0.0252 0.4928 0.4669; 0.5177 0.2337 0.3969", "Zr": "0.9667 0.4604 0.6034; 0.4680 0.2378 0.5452; 0.9661 0.9968 0.4586; 0.4410 0.7600 0.3942"}}, "notes_on_the_results": {"doubts": ["The bare film that its change counts from lies on another cut of the crystal, so that change includes rearranging the film from one cut to the other.", "The bare film that its change counts from is only metastable, 0.52 J/m² over one that has left the phase, in r²SCAN+rVV10.", "Some of its molecules are on no cation, and can turn at little cost, so its levels and the vacuum's step are those of just one of many nearly tied arrangements."]}, "run_times": ["a crystal's r²SCAN+rVV10 relaxation in VASP, with steps from PET-MAD, 5 runs (12 to 24 atoms): 246 to 776 s each on 16 vCPUs (AMD EPYC, Intel Xeon).", "a search of the faces with the learned potential PET-MAD, 6 runs (24 to 42 atoms): 256 to 824 s each on 16 vCPUs (AMD EPYC, Intel Xeon).", "a film's r²SCAN+rVV10 relaxation in VASP, with steps from PET-MAD, 7 runs (42 atoms): 245 to 519 s each on 16 vCPUs (AMD EPYC, Intel Xeon).", "relaxations with the learned potential PET-MAD, 5 runs (24 to 42 atoms): 23 to 55 s each on 8 vCPUs (AMD EPYC, Intel Xeon).", "a film's single points in VASP, in r²SCAN+rVV10, r²SCAN, PBEsol and the LDA, with Bader's charges by critic2 (42 atoms): 446 s on 16 vCPUs (AMD EPYC).", "a film's one-shot HSE06 single point in VASP, after one in r²SCAN+rVV10, 2 runs (24 to 42 atoms): 244 to 307 s each on 16 vCPUs (AMD EPYC, Intel Xeon).", "a film's HSE06 single point in VASP, after one in r²SCAN+rVV10 (42 atoms): 2,224 s on 32 vCPUs (AMD EPYC).", "a crystal's single points in VASP, in r²SCAN+rVV10, r²SCAN, PBEsol and the LDA, with Bader's charges by critic2 (12 atoms): 135 s on 8 vCPUs (AMD EPYC).", "a crystal's one-shot HSE06 single point in VASP, after one in r²SCAN+rVV10, 3 runs (12 atoms): 174 to 210 s each on 8 vCPUs (AMD EPYC).", "a crystal's HSE06 single point in VASP, after one in r²SCAN+rVV10, 3 runs (12 atoms): 929 to 1,441 s each on 32 vCPUs (AMD EPYC).", "a crystal's single points in VASP, in r²SCAN+rVV10, r²SCAN, PBEsol and the LDA, with Bader's charges by critic2, 2 runs (12 atoms): 169 to 322 s each on 16 vCPUs (AMD EPYC).", "a film's r²SCAN+rVV10 relaxation in VASP, with steps from PET-MAD, 6 runs (24 atoms): 312 to 2,205 s each on 8 vCPUs (AMD EPYC).", "a film's single points in VASP, in r²SCAN+rVV10, r²SCAN, PBEsol and the LDA, with Bader's charges by critic2 (24 atoms): 496 s on 8 vCPUs (AMD EPYC).", "a film's HSE06 single point in VASP, after one in r²SCAN+rVV10 (24 atoms): 1,137 s on 16 vCPUs (AMD EPYC).", "a molecule's r²SCAN+rVV10 relaxation in VASP, and its single points in the other functionals (3 atoms): 457 s on 16 vCPUs (AMD EPYC)."]}